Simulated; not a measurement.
{"film": "CoAl", "face": "CoAl(110)", "precursor": "Co2(CO)8", "co_reactants": ["Al(C2H5)3"], "about": "A calculated cycle of thermal atomic layer deposition (ALD), in growth on one face of the film itself, so it says nothing of nucleation on another material. Its values are calculated, and use a measurement only where they say so. The precursor and the process may never have been tried, and volatility wasn't calculated. * marks an adsorbed species, (g) a gas and (s) a solid. Formulas show which atoms are joined, and no multiple bonds.", "caveat": "In rev-vdW-DF2's tests of this slab with Cl, CO and an adatom, a finer k-mesh than the energies' moved an energy of adsorption by up to 0.02 eV (0.8%), a wider cell (where the site was the same) by 0.006 eV (0.3%), and more held layers by 0.04 eV (1.9%), where the percentages are of those energies' mean size. The clean slab has no moment in rev-vdW-DF2, but r²SCAN+rVV10 has a magnetic state that is 41 meV an atom lower, which isn't used.", "series": ["Thermal ALD on CoAl(110) with Al(C2H5)3, in which the metal's precursor changes", "Thermal ALD on CoAl(110) from Co2(CO)8, in which the co-reactant changes", "Thermal ALD from Co2(CO)8 and Al(C2H5)3, in which the film or its face changes"], "conditions": "Co2(CO)8 at 10 Pa for 2 s, then Al(C2H5)3 at 100 Pa for 10 s, each followed by 5 s in vacuum. Single Co(CO)4 units are in equilibrium with larger molecules, which are taken to land as such units with no barrier. Single Al(C2H5)3 units are in equilibrium with larger molecules, which are taken to land as such units with no barrier.", "method": {"slab": "The slab was cut from the crystal at rev-vdW-DF2's lattice (a = 2.839 Å), and is 6.2 Å thick, with its lowest 50% of atoms held and Al and Co outermost. It's the face that NiAl and RhAl have lowest in rev-vdW-DF2, and its surface energy is 5% above that of CoAl's own lowest, (210), at the middle of the film's range of chemical potentials.", "dft": "Plane-wave PAW DFT in our DFT code. Each adsorbed fragment and each step was calculated alone on a slab about 11 to 14 Å wide. Learned potentials proposed poses and paths, and rev-vdW-DF2 gave the structures and the adsorbates' harmonic vibrations. r²SCAN+rVV10, optB88-vdW and RPBE are single points on those. optB88-vdW is close kin to rev-vdW-DF2, so their agreement shows little. RPBE has no dispersion, and can leave a molecule unbound on those structures, which acts as a false barrier to its landing, so its kinetics means little for bulky precursors. r²SCAN+rVV10 would make this slab a magnet, so for states with a moment it ran without spin, and rev-vdW-DF2's change with spin was added. ", "network": "The steps were listed by rule: the loss of each ligand, the scissions of small fragments, chosen transfers of H and of ligands, and the ways to volatile products. A step outside that list may be faster. A metal complex or silane that any of our cycles doses is taken only in the pose in which it lands, even where a step makes it on the face. Some have a form that is lower by 0.2 to about 2 eV, so such a step can be far too slow. No step here joins C* to C2*, which can matter. The co-reactant by itself runs on all this cycle's steps, which depend on the precursor's ligands, so its own deposit, and whether growth counts as self-limited, can differ greatly between cycles on one face.", "rates": "Harmonic transition-state theory, on the adsorbates' own modes less a saddle's lowest, with those under 50 cm⁻¹ raised to that, and ideal gases with their full entropy. There's no tunnelling, and equivalent paths count once. Diffusion and a molecule's landing in its adsorbed state are assumed to have no barrier. An atom joins or leaves a solid, with no barrier, as a bare adatom. On a flat face a lone one usually lies well above the solid, so the last ligand may leave more easily at a real step or island. A metal atom can also do so with one of the face's O, as at a kink, and in a further run with one halogen. Either can give etching, which may or may not be real. Where DFT's layers of a compound film's own elements, or of Al or Zn, gather into islands, atoms also pass straight between those and the solids, which can speed etching as well as growth, though a step's values are a lone adatom's. Other atoms first have to leave theirs.", "simulation": "Our own mean-field rate equations, with 15 sites a nm² and nothing fitted to measurements, ran from the clean face for up to 100 cycles. Residues can go on building up for thousands, so even a growth that isn't marked as still changing may later fall, or stop. By-products never return, one with a metal, Si or B but no C or H leaves no faster than its vapour pressure in that functional allows (where it isn't also a reactant, and the calculated solids and 100 Pa of O2 can make it up; RPBE's is often many powers of ten above the others', and can give false etching), and the face keeps its structure. In a cycle, residues stay on top and block the face, and a solid that their chemical potentials favour is only noted. The precursor was also run by itself, on the steps that all its cycles on this face share, and once more with its metal's carbides, nitrides, oxides and phosphides free to grow and one atomic layer of the film within reach. Any carbon of its own can also become graphite, with no barrier, in a third such run, and in no other. In those three its own O, and its N except on a nitride, are crowded as its other fragments are. No other solid has a surface of its own, so the model can miss the growth of an oxide that ends a real window. The cycles ended sooner only where they repeated exactly, or were very slow to integrate. Any others are marked as still changing if their deposit varied by over 5% plus 0.005 atoms a nm² in the last 30, unless they swing. A swing's mean can depend on the time steps. The metal and each calculated compound of the film's two elements can grow, with no barrier to nucleation or to mixing, though a bare metal atom reaches a compound only through its pure solid, and one atomic layer of the earlier film can react in each cycle, or in the whole of a reactant's run by itself. Many windows rest on that depth. Bare foreign adatoms that are under 1e-20 a site name no solid, unless the face also holds islands of them, or bare carbon chains.", "crowding": "A fragment's binding weakens as in DFT's layers of it, or of one with the same two or more atoms other than H, and steeply beyond the densest, which a small cell can make too sharp for a large ligand. Any other, and NH3, is raised by the layer's spreading pressure times its van der Waals footprint, and if it's volatile by at most its binding. Any attraction in DFT's layers is left out, unless single atoms gather into islands. A gas with a calculated vapour pressure counts as volatile above 1e-4 Pa, a sharp switch that can itself start or stop the growth. Only this cycle's own layers lend their curves, so another cycle on this face may crowd the same fragment differently. A molecule that may lie on top of the layer takes almost no room, so one that evaporates slowly can pile up past a layer. A metal complex's saddle is raised as its reactants are, and any other by the mean of its two sides. There are no hydrogen bonds between unlike species, so NH3 and H2O are hindered too much. In 5678 of our rev-vdW-DF2 calculations of a fragment or a saddle in a layer of another, made after this rule was chosen, the mean rise was 0.52 eV, and 0.80 eV by this rule, whose mean error was 0.50 eV (77% of the rises' mean size). 40% of those layers were of O, CO, Cl or F, and 75% on pure metals. A full layer can jam, since a step's products need their whole size in it, which can give a false lack of growth. Growth can be very sensitive to those sizes: making one residue 7% smaller cut one cycle's a hundredfold, and giving fragments that differ only in H their own sizes, in place of one, moved some onsets by over 200 K, in several functionals alike. The model also assumes that H crowds only H, that bare metal atoms crowd only each other, that a co-reactant's own O, N, halogen, Si, B, Al or Zn species crowd only each other (but for O beside a halide or oxide precursor), and that all the rest crowd each other. In DFT's layers those groups do crowd each other. The assumption stands in for a real layer's defects and for reactions on top of it, so the groups' amounts can add up to more than a real face holds. One further run has a single group."}, "checks_against_measurements": ["This model missed our pass mark against published processes (70% of each outcome right, and temperatures within 50 K, better than guessing their median and 75% in order). So did an earlier version, whose cases guided its changes. It ran at its own doses, on flat faces, and is fitted to no case, but wasn't built blind to any. Growth counted, self-limited or not, at any temperature that the paper tried, unless one foreign solid stayed favoured. The figures are rev-vdW-DF2's. Its new cases are too few for a pass. Of 6 processes that grew the metal, it grew it in 3, but all of those are just old cases with one more dose. In 6 that grew an oxide or a nitride, it grew no metal, but nothing else either. For 7 precursors, its temperatures of decomposition were a mean 219 K from the published ones (42% of the absolute temperature; +162 K with its sign), or 120 K (23%; +40 K) if their carbon can become graphite, against 85 K for guessing their median. Many of the published ones are only upper bounds, and one is disputed. On the old cases, which are no test of the changes, it grew the metal in 19 of the 24 that did (RPBE in 4, and rev-vdW-DF2 in 2 if every adsorbate crowds every other), and wrongly in 3 of the 11 that didn't. It was off by 78 K (16%; +58 K) in 18 lowest reported temperatures of growth, against 47 K for guessing, and by 267 K (50%; +255 K) in 8 of decomposition, or 126 K (24%; +37 K) with graphite, against 86 K. Temperatures outside 50 to 650 °C count as those ends, and without graphite 9 of the 15 precursors didn't decompose below 650 °C. Most of the processes that grew the metal burn the ligands of Ru, Rh or Ir, and none confirms the model's growth from a chloride, or of a silicide or an aluminide.", "Against the tabulated enthalpies of 26 whole reactions of 12 precursors (halides, carbonyls and RuO₄), for each molecule of precursor, the mean absolute error was 1.57 eV (47% of the mean size) in rev-vdW-DF2, 1.59 (47%) in r²SCAN+rVV10, 1.94 (57%) in optB88-vdW and 1.76 (52%) in RPBE. Every one was too far uphill in every method, so the methods' spread doesn't show this error. VASP repeated three of them in all but RPBE, and was a further 0.05 to 0.36 eV uphill (2% to 13% of the error). In rev-vdW-DF2, 93 differences between them of over 0.3 eV (5.1 on average) were 15% off, and 95% had the right sign. So rev-vdW-DF2 missed our pass mark (0.5 eV and 15%). For 3 that burn two precursors' ligands, the mean absolute error was 5.53 eV (8.9% of the mean size) in rev-vdW-DF2, 4.46 (7.1%) in r²SCAN+rVV10, 5.67 (9.1%) in optB88-vdW and 4.88 (7.8%) in RPBE. So rev-vdW-DF2 missed our pass mark (the same).", "Against 15 barriers of small molecules on Ru, Rh, Ir and NiAl, derived from measurements (three are those of functionals that match molecular beams, one of them RPBE), the mean absolute error was 0.41 eV (46% of the mean size) in rev-vdW-DF2, 0.50 (55%) in r²SCAN+rVV10, 0.35 (39%) in optB88-vdW and 0.16 (18%) in RPBE. On average rev-vdW-DF2 put the 7 from the gas 0.56 eV (77%) too low, the 5 splittings on the surface 0.29 eV (31%) too low and the 3 recombinations 0.28 eV (22%) too high. In rev-vdW-DF2, 29 differences between them of over 0.2 eV (0.87 on average) were 58% off, and 86% had the right sign. So rev-vdW-DF2 missed our pass mark (0.2 eV and 25%, with differences under 50% off and 85% right in sign). RPBE met it. Trends between faces are barely tested. No measured case had a halogen, a precursor or a large ligand, or was on Mo or a silicide.", "Against 9 binding energies of H, O and small molecules on Ru, Rh and Ir, derived from measurements, the mean absolute error was 0.33 eV (29% of the mean size) in rev-vdW-DF2, 0.49 (43%) in r²SCAN+rVV10, 0.33 (29%) in optB88-vdW and 0.29 (25%) in RPBE. In rev-vdW-DF2, all of them were too strong. RPBE's error is mostly that of NH₃ and two alkanes, which it binds too weakly or not at all. In rev-vdW-DF2, 7 differences between them of over 0.2 eV (0.61 on average) were 25% off, and 100% had the right sign. So rev-vdW-DF2 missed our pass mark (0.2 eV and 25%, with differences under 50% off and 85% right in sign). Trends between faces are barely tested. No measured case had a halogen, a precursor or a large ligand, or was on Mo or a compound."], "this_network": {"fragments": 40, "steps": {"with a saddle": 56, "with no saddle on their lowest proposed path": 3, "with an estimated top": 1}, "layers": 13}, "how_steps_are_given": "Each functional's list is the reaction energy and the barrier (electronic, in eV), and log10 of the rate constant per second at 200, 300 and 400 °C. All are for the bare face, and count from reactants that lie apart, so crowding changes them. A rate is the constant times each reactant's coverage, and a landing's is for one site at its dose's pressure. The bonds and the prefactor are rev-vdW-DF2's, and the prefactor goes with the electronic barrier at 300 °C. The lists of fastest steps rank only scissions, chosen transfers and desorption, and not additions or most other reverse steps, which may be faster.", "cycle": {"simulation": "rev-vdW-DF2's at 50 °C", "outcome": "unlimited growth, off the film's composition, with solid Al2O3 favoured", "its last cycle's balance for each Co atom, to two figures, without traces but with side reactions, which an endless supply of gas can make huge": "0.5 Co2(CO)8(g) → Co(s) + 4 CO(g)", "doubt": "For its gases to leave at 50 °C, the model's crowding has to weaken their binding: CO's by at least 1.1 eV. On a real face they may stay, or react in another way.", "route": "One closed route along that cycle's net flows, for one unit of Co. Others run beside it, so its net reaction needn't be the balance. On balance this route takes up no Al(C2H5)3.", "net": {"reaction": "1/2 Co2(CO)8(g) → Co(s) + 4 CO(g)", "electronic energy, and free energy at 200, 300 and 400 °C with each gas at 1 bar, in eV": {"rev-vdW-DF2": [3.22, 0.56, 0.05, -0.44], "r²SCAN+rVV10": [3.19, 0.53, 0.03, -0.47], "optB88-vdW": [3.13, 0.47, -0.04, -0.53], "RPBE": [2.66, 0.0, -0.51, -1.01]}, "agreement": "The functionals disagree on the sign at 300 °C, where they differ by up to 0.56 eV, or 356% of its mean size.", "by_other_methods": {"about": "Enthalpy at 298 K, partly from measurement. The gases and the solid's free atoms are in each method, in Gaussians, with rev-vdW-DF2's vibrations. The atoms condense by their elements' measured enthalpies of sublimation (CRC Handbook, 2000), and a compound forms from its elements in rev-vdW-DF2. It has no spin–orbit coupling, whose lowering of a heavy atom would put deposition further downhill. No rate or simulation uses it. Against the tabulated enthalpies of 12 reductions of gaseous halides and oxides by H₂, the mean absolute error was 0.46 eV (20% of the mean size) in ωB97M-V, 0.55 (23%) in ωB97M(2) and 0.35 (15%) in CCSD(T). So ωB97M-V missed our pass mark (0.5 eV and 15%). On the 26 reactions by which the slabs' methods were checked, the mean absolute error was 0.72 eV (21% of the mean size) in ωB97M-V, 0.85 (25%) in ωB97M(2) and 0.32 (9.4%) in CCSD(T). On the 3 that burn ligands, the mean absolute error was 1.68 eV (2.7% of the mean size) in ωB97M-V, 1.68 (2.7%) in ωB97M(2) and 0.32 (2.1%) in CCSD(T) (on the 1 that gave a value). No scored case had Rh or Ir. The double hybrid ωB97M(2) can break down on Ni and Co complexes: it gives 4.0 eV for Ni(CO)4 → Ni + 4 CO, over twice CCSD(T)'s 1.9. No scored case had Co.", "enthalpy_at_25_°C_eV": {"ωB97M-V": 0.33, "ωB97M(2)": 4.22}}}, "doses": [{"dose": "Co2(CO)8", "sum": "1/2 Co2(CO)8(g) → Co(s) + 4 CO(g)", "steps": [{"step": "Co2(CO)8(g) → 2 Co(CO)4*", "times": "1/2", "rev-vdW-DF2": [-6.09, 0.0, 3.6, 2.5, 0.4], "r²SCAN+rVV10": [-6.67, 0.0, 2.9, 0.5, -1.3], "optB88-vdW": [-5.91, 0.0, 3.5, 2.0, -0.1], "RPBE": [-3.89, 0.0, -2.9, -4.4, -5.5]}, {"step": "Co(CO)4* → Co(CO)3* + CO*, with no saddle by assumption", "note": "Many starts of Co(CO)4* fell apart as they relaxed on the learned potential PET-MAD, so the simulation lets it split and rejoin with no saddle, beside any path that has one. DFT didn't test that.", "reaction_energy_eV": {"rev-vdW-DF2": -0.88, "r²SCAN+rVV10": -0.96, "optB88-vdW": -0.86, "RPBE": -0.92}}, {"step": "Co(CO)3* → Co(CO)2* + CO*", "rev-vdW-DF2": [-0.7, 0.38, 9.4, 10.1, 10.5], "r²SCAN+rVV10": [9.5, 10.1, 10.6], "optB88-vdW": [-0.62, 9.5, 10.2, 10.6], "RPBE": [-0.7, 0.24, 10.9, 11.3, 11.6], "bonds_at_the_saddle": "Co–O 2.69 Å", "log10_prefactor": 13.4}, {"step": "Co(CO)2* → Co(CO)* + CO*", "rev-vdW-DF2": [0.15, 0.57, 7.1, 8.1, 8.9], "r²SCAN+rVV10": [0.49, 7.9, 8.8, 9.4], "optB88-vdW": [0.09, 0.56, 7.2, 8.2, 8.9], "RPBE": [-0.08, 0.57, 7.0, 8.1, 8.8], "bonds_at_the_saddle": "Co–C 2.86 Å", "log10_prefactor": 13.1}, {"step": "Co(CO)* → Co* + CO*", "rev-vdW-DF2": [-0.53, 0.06, 11.8, 11.9, 12.0], "r²SCAN+rVV10": [-0.5, 0.07, 11.7, 11.8, 11.9], "optB88-vdW": [-0.53, 0.06, 11.8, 11.9, 12.0], "RPBE": [-0.6, 0.1, 11.4, 11.6, 11.7], "bonds_at_the_saddle": "Co–C 2.19 Å", "log10_prefactor": 12.5}, {"step": "CO* → CO(g)", "times": "4", "rev-vdW-DF2": [2.3, 2.3, -7.9, -3.8, -0.9], "r²SCAN+rVV10": [2.53, 2.53, -10.3, -5.8, -2.6], "optB88-vdW": [2.23, 2.23, -7.1, -3.2, -0.4], "RPBE": [1.9, 1.9, -3.6, -0.3, 2.1], "log10_prefactor": 16.4}, {"step": "Co* → Co(s)", "note": "r²SCAN+rVV10's energy is left out, since the adatom's borrowed change with spin wouldn't cancel against the solid's own. That functional's simulation still uses it.", "reaction_energy_eV": {"rev-vdW-DF2": -0.96, "optB88-vdW": -0.91, "RPBE": -0.7}}]}]}, "competing_reactions": {"fastest_steps_of_each_reactant_and_ligand": {"Co(CO)4*": [{"step": "Co(CO)4* → Co(CO)3* + CO*, with no saddle by assumption", "values": "as above"}, {"step": "Co(CO)4* → Co(CO)3* + CO*", "note": "Its lowest proposed path had no saddle. Any further barrier is the height of a pose on that path over the lowest one.", "rev-vdW-DF2": [-0.88, 0.1, 11.3, 11.5, 11.6], "r²SCAN+rVV10": [-0.96, 0.08, 11.5, 11.7, 11.8], "optB88-vdW": [-0.86, 0.06, 11.7, 11.9, 12.0], "RPBE": [-0.92, 0.09, 11.4, 11.6, 11.7], "log10_prefactor": 12.4}, {"step": "Co(CO)4* → Co(CO)4(g)", "rev-vdW-DF2": [3.9, 3.9, -22.2, -15.1, -10.2], "r²SCAN+rVV10": [4.07, 4.07, -24.0, -16.6, -11.4], "optB88-vdW": [3.78, 3.78, -20.9, -14.0, -9.2], "RPBE": [2.41, 2.41, -6.3, -2.0, 1.0], "log10_prefactor": 19.2}], "Al(C2H5)3*": [{"step": "Al(C2H5)3* → Al(C2H5)2* + C2H5*", "note": "Its lowest proposed path had no saddle. Any further barrier is the height of a pose on that path over the lowest one.", "rev-vdW-DF2": [-0.58, 0.0, 13.0, 12.8, 12.7], "r²SCAN+rVV10": [-0.84, 0.0, 13.0, 13.1, 13.1], "optB88-vdW": [-0.42, 0.05, 12.5, 12.4, 12.4], "RPBE": [-0.45, 0.28, 10.0, 10.4, 10.7], "log10_prefactor": 12.8}, {"step": "Al(C2H5)3* → Al(C2H5)3(g)", "rev-vdW-DF2": [1.7, 1.7, 1.0, 4.0, 6.1], "r²SCAN+rVV10": [1.89, 1.89, -1.1, 2.3, 4.6], "optB88-vdW": [1.68, 1.68, 1.2, 4.2, 6.2], "RPBE": [0.24, 0.24, 13.0, 13.1, 13.1], "log10_prefactor": 18.9}], "CO*": [{"step": "CO* → CO(g)", "values": "as above"}, {"step": "CO* → C* + O*", "rev-vdW-DF2": [0.25, 1.95, -8.1, -4.6, -2.2], "r²SCAN+rVV10": [0.12, 2.02, -9.0, -5.3, -2.8], "optB88-vdW": [0.19, 1.94, -8.1, -4.6, -2.2], "RPBE": [0.82, 2.34, -12.3, -8.1, -5.1], "bonds_at_the_saddle": "C–O 1.75 Å", "log10_prefactor": 12.5}], "C2H5*": [{"step": "C2H5* → C2H4* + H*", "rev-vdW-DF2": [-0.72, 0.17, 11.3, 11.5, 11.6], "r²SCAN+rVV10": [-0.82, 0.14, 11.6, 11.7, 11.8], "optB88-vdW": [-0.62, 0.28, 10.2, 10.5, 10.8], "RPBE": [-0.54, 0.32, 9.7, 10.1, 10.4], "bonds_at_the_saddle": "C–H 1.44 Å", "log10_prefactor": 13.0}, {"step": "C2H5* → CH3CH* + H*", "rev-vdW-DF2": [-0.45, 0.26, 11.0, 11.4, 11.6], "r²SCAN+rVV10": [-0.55, 0.31, 10.5, 11.0, 11.3], "optB88-vdW": [-0.34, 0.3, 10.6, 11.0, 11.3], "RPBE": [0.3, 10.7, 11.1, 11.4], "bonds_at_the_saddle": "C–H 1.65 Å", "log10_prefactor": 13.7}, {"step": "C2H5* → CH2* + CH3*", "rev-vdW-DF2": [0.01, 1.11, 1.3, 3.4, 4.8], "r²SCAN+rVV10": [1.2, 0.4, 2.6, 4.1], "optB88-vdW": [0.13, 1.13, 1.1, 3.2, 4.6], "RPBE": [0.19, 1.2, 0.4, 2.6, 4.1], "bonds_at_the_saddle": "C–C 2.01 Å", "log10_prefactor": 13.1}]}, "the_precursor_alone": {"about": "One dose and purge of the precursor on the clean face at 400 °C, in rev-vdW-DF2's simulation.", "gases_given_off_less_taken_up_per_nm2": {"CO(g)": 620000, "Co(CO)4(g)": -160000, "Co2(CO)8(g)": -81}, "left_on_each_nm2": {"CO*": 2.1, "Co*": 0.31, "C*": 0.08, "O*": 0.08}, "one_of_its_routes": "Co(CO)4(g) → Co(s) + 4 CO(g)", "steps": [{"step": "Co(CO)4(g) → Co(CO)4*", "rev-vdW-DF2": [-3.9, 0.0, 2.8, 3.7, 3.7], "r²SCAN+rVV10": [-4.07, 0.0, 3.7, 3.7, 3.7], "optB88-vdW": [-3.78, 0.0, 3.1, 3.7, 3.7], "RPBE": [-2.41, 0.0, 3.8, 3.7, 3.7]}, {"step": "Co(CO)4* → Co(CO)3* + CO*, with no saddle by assumption", "values": "as above"}, {"step": "Co(CO)3* → Co(CO)2* + CO*", "values": "as above"}, {"step": "Co(CO)2* → Co(CO)* + CO*", "values": "as above"}, {"step": "Co(CO)* → Co* + CO*", "values": "as above"}, {"step": "CO* → CO(g)", "times": "4", "values": "as above"}, {"step": "Co* → Co(s)", "values": "as above"}]}, "by_thermodynamics": {"about": "Each reactant's most favourable overall reaction by itself or with the film, whatever its rate, among the calculated solids and this network's gases, by rev-vdW-DF2's free energy at 300 °C.", "Co2(CO)8": {"reaction": "8/3 CoAl(s) + Co(CO)4(g) → 4/3 Al2O3(s) + 11/3 Co(s) + 4 C(s)", "electronic energy, and free energy at 200, 300 and 400 °C with each gas at 1 bar, in eV": {"rev-vdW-DF2": [-13.16, -11.29, -10.92, -10.54], "r²SCAN+rVV10": [-14.86, -12.98, -12.61, -12.24], "optB88-vdW": [-13.79, -11.92, -11.55, -11.17], "RPBE": [-9.56, -7.69, -7.32, -6.94]}, "agreement": "The functionals agree on the sign at 300 °C, where they differ by up to 5.29 eV, or 50% of its mean size."}, "Al(C2H5)3": {"reaction": "Al(C2H5)3(g) → 1/4 Al4C3(s) + 3/2 C(s) + 15/4 CH4(g)", "electronic energy, and free energy at 200, 300 and 400 °C with each gas at 1 bar, in eV": {"rev-vdW-DF2": [-2.5, -4.0, -4.27, -4.53], "r²SCAN+rVV10": [-2.67, -4.17, -4.44, -4.7], "optB88-vdW": [-2.47, -3.97, -4.24, -4.5], "RPBE": [-2.22, -3.72, -3.99, -4.25]}, "agreement": "The functionals agree on the sign at 300 °C, where they differ by up to 0.45 eV, or 11% of its mean size."}}, "decomposition_in_the_gas": {"method": "Single points in Gaussian bases in our DFT code, on PBE0-D3(BJ) structures, for the single steps that a search with the learned potential OrbMol-v2 found likeliest. Saddles have transition-state theory's rates, and bonds that break without one a ceiling, from rejoining at every collision. The rates are for 10 Pa of the vapour in 100 Pa of N2, and are forward ones alone, so less is lost where the products rejoin. Surfaces, chains and routes of several steps aren't counted, and can be far faster. Against 5 measured rates of silanes' and aluminium alkyls' eliminations at high pressure, the rates were off by a mean factor of 18.1 in ωB97M-V, 19.8 in PBE0-D3(BJ) and 86.0 in r²SCAN-D4. As free-energy barriers, in ωB97M-V, 8 differences between them of over 0.2 eV (0.68 on average) were 29% off, and 100% had the right sign. So ωB97M-V missed our pass mark (tenfold, with differences under 50% off and 85% right in sign). No transition metal's rate was checked, nor the slowing at low pressure. These rates aren't in the simulation.", "Co2(CO)8": {"fastest_at_400_°C": "Co(CO)4 → Co(CO)3 + CO", "doubts": ["Some of these results are doubtful; see the notes after them."], "log10 of a ceiling on the calculated channels' forward rate per second at 200, 300 and 400 °C": {"ωB97M-V": [3.9, 5.0, 5.7], "PBE0-D3(BJ)": [2.6, 4.2, 5.1], "r²SCAN-D4": [4.0, 2.8, 4.0], "ωB97M(2)": [-4.2, -0.1, 2.8], "CCSD(T)": [4.8, 3.4, 4.5]}, "note": "The rate also counts the bridged molecule's own channels, which fade as it splits, so it can fall with temperature.", "notes_on_the_results": {"doubts": ["ωB97M-V's energy of Co(CO)4 → Co(CO)3 + CO is 36 kJ/mol below CCSD(T)'s 147 (both electronic), so the main value is unsure.", "The energy of Co(CO)4 → Co(CO)3 + CO by ωB97M(2) lies 40 kJ/mol outside the other functionals' 111 to 160 (all electronic). Either side may be wrong."]}}, "Al(C2H5)3": {"fastest_at_400_°C": "Al(C2H5)3 → AlH(C2H5)2 + C2H4", "log10 of the calculated channels' forward rate per second at 200, 300 and 400 °C": {"ωB97M-V": [-1.5, 1.0, 2.8], "PBE0-D3(BJ)": [-0.8, 1.6, 3.3], "r²SCAN-D4": [0.5, 2.6, 4.2], "ωB97M(2)": [-2.0, 0.6, 2.4], "CCSD(T)": [-1.8, 0.8, 2.6]}}}}, "simulated_growth": {"about": "Simulated every 25 °C. Growth is the metal's atoms a nm² in the last cycle, and counts from 0.15. It's unlimited, as in chemical vapour deposition, if it's over 30 or if a dose of the precursor by itself still deposits over a quarter as much after 200 to 1,900 s of it, on the shared steps, which lack any traps or routes that this cycle's add. That deposit may then still be changing, by tenfold or more. What one reactant deposits otherwise is named at about that share, and etching is a net loss of the metal. Such rates assume an endless supply of gas. Self-limited growth needn't be saturated, since the cycle may clear the residues that stop a reactant by itself. A window is where growth is self-limited, the metal's share of the deposit is within 9 at.% of the film's, the precursor doesn't go on depositing with its residues, and no foreign solid is named. One is named only if it's favoured at the end of every dose (in unlimited growth, of the precursor's), among the elements and the incomplete set of compounds, nearly all binary, that were calculated. The face also has to hold over one atom a nm² of each of its foreign elements, even if only in whole ligands, so a solid may be favoured within a window too. Of several, the one that gains most for each of its atoms is named, though another may be more stable. All four functionals put every checked deposition from a halide, a carbonyl or RuO4 too far uphill, by about half of its enthalpy's mean size, so a lack of growth, or etching, may be false even where they agree.", "doubt": "Any metal from the precursor by itself grows at this compound face's rates, though it would soon cover the face, so such growth may be false. The precursor's carbon has no sink in the model's main runs, so any that stays shuts the face, and limits the growth by assumption. A lack of deposition by the precursor alone, or a window's upper end, is therefore no sign that it's stable. In the other limit, if its carbon can also become graphite with no barrier, which may be too easy, the precursor alone first goes on depositing at 75 °C in rev-vdW-DF2. Only bare C atoms and chains become graphite, so any other fragments can jam the face, and delay that by over 100 K.", "rev-vdW-DF2": {"outcomes": {"50 °C": "unlimited growth, off the film's composition, with solid Al2O3 favoured", "75 to 425 °C": "unlimited growth, off the film's composition, with solid C favoured", "450 to 625 °C": "unlimited growth, with solid C favoured", "650 °C": "unlimited growth, off the film's composition, with solid C favoured"}, "°C": [100, 150, 200, 300, 350, 400], "Co in a cycle": [6.6, 280, 5800, 54000, 170000, 160000, 160000], "Al in a cycle": [0, 0.19, 6.5, 95, 940, 6800, 36000], "Co from the precursor alone, with no sink for its carbon": [6.6, 290, 5900, 63000, 170000, 160000, 160000], "Co from the precursor alone, if its residues can form solids, and its carbon graphite, with no barrier": [6.6, 290, 5900, 63000, 170000, 160000, 160000], "atoms from Al(C2H5)3 alone, in one dose after a long exposure of the clean face": [0, 0.018, 0.054, 0.61, 4.3, 23, 91], "C left in broken ligands by its first dose": [0, 0, 0, 0, 0, 0, 0.08]}, "r²SCAN+rVV10": {"°C": [100, 150, 200, 300, 350, 400], "Co in a cycle": [160000], "Al in a cycle": [0, 0.032, 0.71, 15, 180, 1400, 8400], "Co from the precursor alone, with no sink for its carbon": [160000], "Co from the precursor alone, if its residues can form solids, and its carbon graphite, with no barrier": [160000], "atoms from Al(C2H5)3 alone, in one dose after a long exposure of the clean face": [0, 0, 0.056, 0.58, 5.0, 33, 170], "C left in broken ligands by its first dose": [0, 0, 0, 0, 0, 0, 0], "at_75_°C_where_the_cycles_give_no_growth": {"left_on_each_nm2": {"CO*": 8.8, "H*": 8.8, "Al(C2H5)*": 4.7}, "most_limiting_step": "CO* → CO(g), in the dose and purge of Co2(CO)8. Its barrier on the bare face is 2.53 eV. Made ten times faster both ways, it raises the growth a few cycles later from 0.039 to 0.23, the most of 4 tried that pile up no residue. Over the last 20 of 200 more cycles the mean growth is 0.23 with that haste, and 0.039 without."}}, "optB88-vdW": {"outcomes": {"50 °C": "unlimited growth, off the film's composition, with solid Al2O3 favoured", "75 to 475 °C": "unlimited growth, off the film's composition, with solid C favoured", "500 to 650 °C": "unlimited growth, with solid C favoured"}, "°C": [100, 150, 200, 300, 350, 400], "Co in a cycle": [16, 680, 12000, 88000, 170000, 160000, 160000], "Al in a cycle": [0, 0.032, 1.2, 15, 170, 1400, 8000], "Co from the precursor alone, with no sink for its carbon": [16, 680, 13000, 170000, 160000, 160000], "Co from the precursor alone, if its residues can form solids, and its carbon graphite, with no barrier": [16, 680, 13000, 170000, 160000, 160000], "atoms from Al(C2H5)3 alone, in one dose after a long exposure of the clean face": [0, 0, 0.023, 0.036, 0.29, 1.8, 8.7], "C left in broken ligands by its first dose": [0, 0, 0, 0, 0, 0.0071, 0.052]}, "RPBE": {"outcomes": {"50 to 650 °C": "unlimited growth, off the film's composition, with solid C favoured"}, "°C": [100, 150, 200, 300, 350, 400], "Co in a cycle": [1600, 22000, 140000, 180000, 160000, 160000, 160000], "Al in a cycle": [0, 0, 0, 0.009, 0.12, 0.79, 2.4], "Co from the precursor alone, with no sink for its carbon": [1600, 22000, 140000, 180000, 170000, 160000, 160000], "Co from the precursor alone, if its residues can form solids, and its carbon graphite, with no barrier": [1600, 22000, 140000, 180000, 170000, 160000, 160000], "atoms from Al(C2H5)3 alone, in one dose after a long exposure of the clean face": [0, 0, 0, 0, 0, 0.045, 0.096], "C left in broken ligands by its first dose": [0, 0, 0, 0, 0, 0, 0]}, "rev-vdW-DF2, if every adsorbate crowds every other": {"50 to 75 °C": "unlimited growth, off the film's composition", "100 to 650 °C": "unlimited growth, off the film's composition, with solid C favoured"}}, "one_simulated_cycle": {"about": "Cycle 100 of rev-vdW-DF2's simulation at 50 °C, on each nm². Only the largest amounts are given.", "doses": [{"dose": "Co2(CO)8", "gases_given_off_less_taken_up": {"CO(g)": 0.69, "Co2(CO)8(g)": -0.09}, "left_after_its_purge": {"CO*": 8.5, "H*": 7.4, "Al(C2H5)*": 4.7, "Co(CO)3*": 0.093}, "change_in_solids": {"Co(s)": 0.086}}, {"dose": "Al(C2H5)3", "gases_given_off_less_taken_up": {"CO(g)": 0.035}, "left_after_its_purge": {"CO*": 8.8, "H*": 7.4, "Al(C2H5)*": 4.7}, "change_in_solids": {"Co(s)": 0.094}}]}, "simulated_window_up_to_400_°C": {"rev-vdW-DF2": "none", "r²SCAN+rVV10": "none", "optB88-vdW": "none", "RPBE": "none", "agreement": "No functional has one.", "rev-vdW-DF2, if every adsorbate crowds every other": "none"}}